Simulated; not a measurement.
{"formula": "La3Mg11", "space_group": "Immm", "property": "relaxed structure and formation energy", "method": {"name": "r²SCAN", "program": "dft", "known_error": "On alloys and other crystals with few anions or none in our tests, it missed measured formation enthalpies by 0.05 eV per atom and volumes by 1.5% on average. Its competing phases and elements may have used any of our builds. Put on one zero, their energies agreed within 0.13 meV per atom in nine of ten, but about one magnetic run in fifty ended in another state."}, "notes": ["The hull is built from a list of measured and predicted phases of these elements, in the same method. Most of those were relaxed by a learned potential and then loosely by DFT, which in a few left the potential's cell as it was.", "The states at the Fermi level are averaged over about 0.1 eV.", "A label such as La1 counts that element's sites, in the structure's order.", "The formation energy is relative to double hcp La and hcp Mg.", "Our list of phases has no other structure of this formula, so none was compared.", "r²SCAN can give a metal moments that are too large, or that the real one lacks, and can choose the wrong order."], "values": {"formation_energy_eV_per_atom": -0.066, "energy_above_hull_meV_per_atom": 71, "cohesive_energy_eV_per_atom": 2.25, "band_gap_eV": 0.0, "states_at_fermi_level_per_eV_per_atom": 0.62, "unenhanced_sommerfeld_coefficient_mJ_per_K2_per_mol_of_atoms": 1.47, "density_g_per_cm3": 2.97, "volume_Å3_per_atom": 27.35, "magnetic_order": "ferromagnetic", "kind_of_order_is_decided_in_this_method": true, "net_moment_μB_per_formula_unit": 1.58, "dimensions_of_bonding": 3, "is_polar": false, "nearest_neighbours_Å": {"Mg–Mg": 2.88, "La–Mg": 3.49}, "neighbours": {"La1": "16 Mg (4 at 3.56, 8 at 3.78 and 4 at 4.18 Å) and 2 La at 4.31 Å", "La2": "16 Mg at 3.49 to 4.04 Å and 1 La at 4.31 Å", "Mg1": "8 Mg (4 at 2.96 and 4 at 3.09 Å) [distorted cube]", "Mg2": "9 Mg at 3.01 to 3.44 Å and 2 La at 3.57 Å", "Mg3": "6 Mg at 2.96 to 3.32 Å and 4 La (2 at 3.49, 1 at 3.56 and 1 at 3.66 Å)", "Mg4": "5 Mg at 2.88 to 3.08 Å and 5 La (2 at 3.53, 1 at 3.65 and 2 at 3.78 Å)"}, "lowest_mixture_of_other_formulas": [{"formula": "LaMg3", "space_group": "Fm-3m", "share_of_atoms": 0.753, "formation_energy_eV_per_atom": -0.152, "structure_is_from": "the Materials Project"}, {"formula": "La2Mg17", "space_group": "P6_3/mmc", "share_of_atoms": 0.247, "formation_energy_eV_per_atom": -0.093, "structure_is_from": "the Materials Project"}], "energy_above_that_mixture_meV_per_atom": 71}, "structure": {"cell": {"a": 5.137, "b": 10.021, "c": 14.877}, "sites": [["La", "2a", 0, 0, 0], ["La", "4i", 0, 0, 0.2899], ["Mg", "2d", 0.5, 0, 0.5], ["Mg", "4h", 0, 0.1715, 0.5], ["Mg", "8l", 0, 0.2886, 0.139], ["Mg", "8l", 0, 0.3563, 0.3408]], "relaxed_in": "r²SCAN", "before_relaxation": {"source": "a calculated one from the Alexandria database", "space_group": "Immm", "cell": {"a": 5.147, "b": 10.048, "c": 14.76}, "sites": [["La", "2a", 0, 0, 0], ["La", "4i", 0, 0, 0.2887], ["Mg", "2d", 0.5, 0, 0.5], ["Mg", "4h", 0, 0.1682, 0.5], ["Mg", "8l", 0, 0.2885, 0.1397], ["Mg", "8l", 0, 0.3569, 0.3427]]}}, "notes_on_the_results": {"notes": ["DFT reaches this structure both by itself and after a learned potential has taken the relaxation's first steps. No distortion of lower symmetry was looked for, except any that an order of spins or orbitals brings, so the crystal may be unstable against one."]}, "run_times": {"relaxation_and_ground_state": ["The learned potential PET-MAD, first guess at the structure, which DFT may not use (14 atoms): 13 s on 4 vCPUs (Intel Xeon).", "r²SCAN single point, 3 runs (14 atoms): from 16 s (96 k-points, light settings) to 33 s (45 k-points, spin-polarised) on 4 vCPUs (Intel Xeon), summing to 80 s.", "r²SCAN single point, 9 runs (spin-polarised): from 10 s (14 atoms, 96 k-points, light settings) to 97 s (28 atoms, 180 k-points) on 16 vCPUs, summing to 6.0 min.", "r²SCAN relaxation, 2 runs (14 atoms, spin-polarised): 10 s (48 k-points, 2 steps) and 23 s (135 k-points, 5 steps) on 16 vCPUs (AMD EPYC).", "r²SCAN single point with band energies (14 atoms, 360 k-points, bands at 116 k-points, spin-polarised): 51 s on 16 vCPUs (Intel Xeon).", "Together these used 2.1 vCPU-hours."]}}